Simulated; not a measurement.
{"formula": "Rb8HBr3Cl4", "space_group": "R-3m", "property": "orbital make-up of the electronic states", "method": {"name": "r²SCAN+rVV10, with Löwdin's projections of the states", "program": "our DFT code", "known_error": "In our tests on 61 crystals, our DFT code and VASP agreed within 0.05 eV on a centre and 1 point on a share nine times in ten, but another choice of orbitals often changes a share by 10 to 60% of itself, and typically moves a centre by 0.1 eV, or by 0.3 for an early metal's d and 0.7 for a metal's p."}, "notes": ["Our DFT code projects the states on free atoms' orbitals, made orthogonal by Löwdin's method, and our own script averages over energy, so counts and shares are approximate.", "A shell's centre is the mean energy of the middle 80% of its filled states, over all its element's atoms, and its marks are the means around their 10% and 90% points. Its count includes its share of the bonds, so a formally empty shell has one too.", "Energies are from the valence-band top, and states are counted down to −12 eV, or −17 for Rb 4p, Br 4p and Cl 3p. A shell may have gaps between its marks, so its centre is a mean and needn't be a level. Weight in a distant band can pull a mark far out, and the centre too.", "The shares of the highest filled and the lowest empty state are means over any states that are degenerate with them. Those within 0.3 eV can differ, since a flatter band nearby can outweigh that state.", "These states are calculated without spin–orbit coupling, which would split Br 4p and Rb 4p.", "The remaining notes are on the crystal's structure and ground state.", "The gap in r²SCAN+rVV10 is typically 20 to 30% too narrow, by our tests."], "caution": "Some of these results are doubtful; see the notes after them.", "structure": {"cell": {"a": 9.377, "c": 22.948}, "sites": [["Rb", "6c", 0, 0, 0.2458], ["Rb", "18h", 0.1608, 0.8392, 0.0844], ["H", "3a", 0, 0, 0], ["Br", "9e", 0.5, 0, 0], ["Cl", "3b", 0, 0, 0.5], ["Cl", "9d", 0.5, 0, 0.5]], "relaxed_in": "r²SCAN+rVV10", "starting_structure": "a calculated one from the Alexandria database"}, "values": {"filled_shells": {"Rb 4p": {"electrons_per_atom": 6.0, "centre_eV": -10.35, "lower_mark_eV": -10.5, "upper_mark_eV": -10.3}, "H 1s": {"electrons_per_atom": 1.6, "centre_eV": -0.03, "lower_mark_eV": -0.1, "upper_mark_eV": 0.0}, "Br 4p": {"electrons_per_atom": 5.8, "centre_eV": -2.1, "lower_mark_eV": -2.5, "upper_mark_eV": -1.9}, "Cl 3p": {"electrons_per_atom": 5.8, "centre_eV": -2.51, "lower_mark_eV": -2.8, "upper_mark_eV": -2.1}}, "shares_within_0.3_eV_of_the_valence_band_top_percent": {"H 1s": 79, "Br 4p": 1, "Cl 3p": 1, "the rest": 19}, "shares_within_0.3_eV_of_the_conduction_band_bottom_percent": {"H 1s": 7, "Br 4p": 1, "Cl 3p": 1, "the rest": 91}, "shares_of_the_highest_filled_state_percent": {"H 1s": 79, "Br 4p": 2, "Cl 3p": 2, "the rest": 18}, "shares_of_the_lowest_empty_state_percent": {"H 1s": 10, "the rest": 90}}, "ground_state": {"method": "r²SCAN+rVV10", "program": "our DFT code", "energy_above_hull_meV_per_atom": 19, "magnetic_order": "none"}, "notes_on_the_results": {"notes": ["The highest energy at which Rb 4p holds most of the states is −10.26 eV, and the next band begins 7.25 eV above that.", "The rest of the states lies in shells that aren't named, such as most elements' outer s, or in no orbital, as between the atoms. At the conduction-band bottom it is so large that the named shells are a poor description. Most metals' empty p shells aren't projected on, so their neighbours' counts and shares take in part of that weight."]}, "run_times": {"this_property": ["Our DFT code, r²SCAN+rVV10 single point with density of states (16 atoms, 4×4×4 k-mesh, 8×8×8 k-mesh for the density of states): 27 s on 16 vCPUs (Intel Xeon)."]}}